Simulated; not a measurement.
{"material": "amorphous SiO₂/largely crystalline HfO₂ with an oxide layer of 75% Gd and 25% Ca", "family": "dipole layers between amorphous silica and largely crystalline hafnia", "design": {"dopant": "Gd", "codopant": "Ca", "share": 25}, "added_cations_1e14_per_cm2": {"Ca": 1.81, "Gd": 5.44}, "method": "Learned potentials made this structure. NEP89 quenched the two films, and PET-MAD relaxed them, and then, with every mass set to 25 u, melted the middle of the stack at 5000 K, held it at 3200 K for 4.5 ps, cooled it to 1400 K in 9 ps and then to 100 K, and relaxed it. r²SCAN in VASP at 420 eV (PAW, Γ point, dipole correction) then relaxed it for up to 12 steps, towards 0.12 eV/Å. Atoms tagged 0 stayed where the potentials put them, and those tagged 2 moved as one body. A threshold shift is the vacuum step of a blank, which is the same stack with a layer of HfO₂, less this stack's. The learned potential is poor for open 4f shells, so it melted Y in place of Gd, and only the DFT relaxation tells the two apart. There Gd is trivalent, with its 4f electrons held in the core, so their levels are left out of the gap. Our DFT code has no PAW file of Eu, Gd or Yb with 4f in the core, so VASP calculated these cells. The undoped ones are our DFT code's.", "check_against_measurements": "This method missed its check: for six elements, differences between mean shifts were 0.32 V off, where 0.25 was allowed and predicting no change gives 0.44. That supports a large change's direction, and not its size. The other quantities are unchecked. No measured shift was compared for Ca. Measured with Gd alone, in other stacks: about −0.35 V from a cap of unknown dose, though +0.11 V without the gate's silicon overlayer (Caraveo-Frescas et al., Applied Physics Letters, 2012).", "limits": "There is no silicon channel, gate metal or fixed charge, and the layer was put at the interface by hand. The potentials have no explicit long-range electrostatics. PET-MAD's energies favour large dipoles more than r²SCAN's do, so it probably exaggerates differences between layers. The slab's free faces can set its gap. The melt's height is fixed by an assumed volume for each oxide, which the added thickness mostly repeats.", "note": "This is one small glass. Its step scatters from glass to glass by 0.6 to 1.2 V, depending on the layer, so only the mean of many is a prediction. A state's shares are of its weight inside VASP's PAW spheres, and another division would give other shares.", "zero_of_the_shifts": "The blank only adds HfO₂ to HfO₂, which should shift nothing, yet its vacuum step lies 0.26 ± 0.05 V from that of the stack with no layer, for an unknown cause. So the zero of these shifts is unsure by about that much, and those from the blank were mostly more negative than the measured ones.", "threshold_shift_of_all_cells_V": {"mean": -0.67, "standard_error": 0.079, "cells": 127, "mean_from_the_stack_with_no_layer": -0.409}, "r2SCAN": {"vacuum_step_hafnia_less_silica_eV": -1.796, "slab_gap_eV": 3.96, "highest_filled_state_shares": {"Si": 0.0, "O": 0.96, "Hf": 0.0, "Gd": 0.03, "Ca": 0.0}, "lowest_empty_state_shares": {"Si": 0.0, "O": 0.19, "Hf": 0.8, "Gd": 0.0, "Ca": 0.0}, "threshold_shift_V": -0.286, "largest_force_left_eV_per_angstrom": 0.183, "dopants": {"Ca": {"effective_coordination_number": 4.86, "oxygen_bond_angstrom": 2.421, "share_of_its_oxygens_on_Si": 0.64, "share_of_its_oxygens_on_Hf": 0.55}, "Gd": {"effective_coordination_number": 5.54, "oxygen_bond_angstrom": 2.299, "share_of_its_oxygens_on_Si": 0.58, "share_of_its_oxygens_on_Hf": 0.5}}, "Si_O_Si_bridges": 39, "oxygens_on_one_Si": 18, "O_O_bonds": 0}, "structure_from_the_learned_potentials": {"cell_angstrom": [10.5, 10.5, 29.0], "elements": "Si Si Si O O Si O Si O O O O O Si O Si O Si O O O Si O O Si O O O O O Si Si Si O Si Si O Si O O O O Si O Si O O O O O Si Si O O O Si Si O O O Si O O Si O O O O O O O O Hf O O O Hf O O O O O O O O O O O Hf Hf O O O O Hf O Hf Hf Hf Hf Hf O O O O Hf O Hf O Hf Hf O O O O Hf O O Hf O Hf Hf Hf O O Hf Hf O Hf Hf O O O O Hf O O O O O O O O O O O O O O O O O Gd Gd Gd Gd Gd O Ca O Gd Ca O", "tags": "1000001001111010101000100000111111001100000110100011111111101111011010001222122122122221111112211121212112121222112111222112211122122121112212211111111111111111111", "positions_angstrom": [[3.776, 6.351, 12.131], [4.351, 6.326, 8.962], [2.448, 8.462, 8.113], [2.838, 4.144, 6.273], [7.627, 9.33, 5.415], [5.653, 1.527, 7.863], [5.101, 0.82, 9.173], [7.677, 0.293, 6.11], [6.146, 0.677, 6.543], [2.245, 6.723, 12.642], [7.092, 4.736, 11.434], [3.861, 6.357, 10.497], [8.947, 6.209, 12.56], [7.079, 5.138, 6.216], [8.643, 9.762, 12.673], [1.261, 4.443, 6.523], [1.856, 3.972, 10.766], [0.442, 7.311, 6.464], [5.013, 9.202, 10.622], [1.574, 8.473, 6.73], [0.241, 3.421, 5.722], [9.214, 2.897, 6.038], [6.855, 7.523, 11.725], [8.537, 1.519, 5.379], [8.112, 7.9, 6.046], [5.745, 7.101, 8.804], [7.882, 7.853, 7.666], [10.353, 6.924, 7.915], [9.786, 4.095, 10.134], [9.734, 8.284, 10.614], [0.128, 7.48, 9.478], [9.966, 9.065, 12.024], [7.759, 6.197, 11.445], [0.818, 6.209, 10.147], [7.291, 6.694, 8.656], [4.309, 4.074, 6.952], [7.866, 7.674, 16.461], [7.376, 0.274, 13.127], [3.362, 9.729, 8.461], [4.557, 2.524, 7.264], [8.149, 4.062, 5.654], [8.451, 0.153, 7.528], [8.473, 1.536, 8.396], [0.077, 8.178, 13.309], [4.075, 10.31, 9.881], [7.405, 5.312, 7.807], [1.288, 8.63, 9.261], [3.285, 7.091, 8.028], [7.002, 2.208, 8.466], [9.685, 7.836, 5.611], [5.645, 8.573, 11.983], [1.668, 7.841, 13.639], [8.237, 6.487, 9.913], [1.706, 7.489, 15.232], [0.45, 2.206, 12.026], [4.898, 6.093, 15.864], [1.44, 3.487, 12.29], [9.159, 1.227, 9.81], [2.589, 2.879, 13.279], [4.376, 4.826, 8.386], [9.567, 5.063, 13.559], [0.555, 4.628, 13.067], [6.098, 9.764, 12.986], [0.715, 4.638, 9.748], [0.984, 4.418, 8.143], [2.993, 0.488, 10.838], [4.53, 7.678, 12.693], [9.368, 2.627, 7.636], [4.696, 7.717, 15.58], [7.318, 6.586, 5.481], [1.026, 5.926, 5.885], [5.529, 4.662, 6.026], [2.785, 9.329, 15.937], [3.742, 6.125, 21.798], [6.23, 0.879, 23.557], [3.743, 9.624, 21.8], [5.103, 2.515, 19.13], [6.272, 6.125, 21.601], [1.025, 6.121, 21.622], [5.46, 6.296, 17.448], [6.229, 4.376, 23.555], [3.43, 0.871, 23.618], [4.773, 0.698, 19.962], [8.67, 7.873, 23.621], [0.984, 4.372, 23.578], [6.23, 7.882, 23.551], [8.999, 2.618, 21.806], [2.086, 0.473, 19.552], [7.896, 10.492, 19.485], [5.996, 8.552, 16.999], [4.083, 9.3, 17.598], [0.378, 4.331, 19.857], [7.069, 1.535, 18.724], [6.272, 9.632, 21.597], [2.281, 6.122, 23.201], [9.107, 9.687, 18.05], [1.025, 6.265, 19.424], [0.57, 9.786, 18.973], [10.117, 0.87, 22.101], [3.584, 9.506, 19.532], [7.522, 9.623, 23.185], [2.347, 5.768, 18.195], [1.026, 9.623, 21.62], [5.586, 2.394, 14.696], [8.54, 3.812, 13.54], [2.281, 2.621, 23.201], [0.175, 0.771, 14.854], [10.114, 4.37, 22.104], [6.95, 8.565, 18.91], [7.522, 6.123, 23.188], [2.281, 9.622, 23.202], [8.999, 9.621, 21.804], [4.715, 7.809, 19.996], [9.771, 0.68, 20.025], [6.274, 2.621, 21.598], [1.344, 2.516, 19.451], [5.23, 2.688, 17.176], [1.976, 8.298, 19.425], [7.522, 2.619, 23.187], [3.43, 7.872, 23.617], [4.861, 4.375, 22.082], [10.351, 2.224, 16.095], [5.876, 6.212, 19.445], [1.026, 2.616, 21.619], [3.745, 2.624, 21.802], [8.75, 7.598, 18.345], [6.763, 1.73, 16.16], [10.033, 7.961, 19.906], [4.86, 7.876, 22.079], [4.862, 0.874, 22.081], [2.509, 9.221, 13.792], [0.985, 7.874, 23.578], [8.668, 4.369, 23.619], [7.724, 5.893, 18.735], [10.115, 7.872, 22.103], [0.371, 1.712, 17.896], [3.128, 2.871, 18.859], [5.192, 4.418, 19.898], [0.986, 0.874, 23.578], [8.672, 0.869, 23.62], [7.139, 1.633, 12.305], [9.0, 6.122, 21.809], [3.428, 4.374, 23.616], [6.429, 10.349, 16.661], [1.322, 3.466, 15.893], [9.717, 5.581, 15.099], [1.17, 9.484, 17.057], [0.607, 10.128, 11.786], [7.787, 0.589, 14.67], [4.395, 5.026, 12.742], [3.012, 0.706, 15.396], [6.202, 5.386, 15.127], [3.535, 2.851, 15.517], [7.99, 5.262, 16.4], [1.884, 0.736, 13.195], [6.154, 3.897, 13.223], [1.397, 5.618, 16.272], [8.413, 2.981, 16.378], [9.407, 9.433, 15.254], [3.615, 5.153, 15.715], [8.825, 2.758, 11.413], [0.921, 0.664, 9.923], [10.249, 6.361, 17.745]]}, "structure_after_r2SCAN": {"cell_angstrom": [10.5, 10.5, 29.0], "elements": "Si Si Si O O Si O Si O O O O O Si O Si O Si O O O Si O O Si O O O O O Si Si Si O Si Si O Si O O O O Si O Si O O O O O Si Si O O O Si Si O O O Si O O Si O O O O O O O O Hf O O O Hf O O O O O O O O O O O Hf Hf O O O O Hf O Hf Hf Hf Hf Hf O O O O Hf O Hf O Hf Hf O O O O Hf O O Hf O Hf Hf Hf O O Hf Hf O Hf Hf O O O O Hf O O O O O O O O O O O O O O O O O Gd Gd Gd Gd Gd O Ca O Gd Ca O", "tags": "1000001001111010101000100000111111001100000110100011111111101111011010001222122122122221111112211121212112121222112111222112211122122121112212211111111111111111111", "positions_angstrom": [[3.584, 6.285, 12.054], [4.351, 6.326, 8.962], [2.448, 8.462, 8.113], [2.838, 4.144, 6.273], [7.627, 9.33, 5.415], [5.653, 1.527, 7.863], [5.104, 0.808, 9.177], [7.677, 0.293, 6.11], [6.146, 0.677, 6.543], [2.032, 6.597, 12.493], [6.915, 4.507, 11.469], [3.773, 6.334, 10.447], [8.8, 5.963, 12.489], [7.079, 5.138, 6.216], [8.485, 9.759, 12.413], [1.261, 4.443, 6.523], [1.728, 3.891, 10.803], [0.442, 7.311, 6.464], [4.989, 9.166, 10.63], [1.574, 8.473, 6.73], [0.241, 3.421, 5.722], [9.214, 2.897, 6.038], [6.66, 7.304, 11.785], [8.537, 1.519, 5.379], [8.112, 7.9, 6.046], [5.745, 7.101, 8.804], [7.882, 7.853, 7.666], [10.353, 6.924, 7.915], [9.707, 3.975, 10.104], [9.603, 8.262, 10.434], [0.131, 7.452, 9.454], [9.819, 9.05, 11.841], [7.554, 5.988, 11.451], [0.689, 6.142, 10.167], [7.291, 6.694, 8.656], [4.309, 4.074, 6.952], [7.395, 7.232, 16.339], [7.249, 0.117, 13.105], [3.362, 9.729, 8.461], [4.557, 2.524, 7.264], [8.149, 4.062, 5.654], [8.451, 0.153, 7.528], [8.473, 1.536, 8.396], [-0.162, 8.074, 13.096], [4.071, 10.292, 9.881], [7.405, 5.312, 7.807], [1.335, 8.55, 9.303], [3.285, 7.091, 8.028], [7.002, 2.208, 8.466], [9.685, 7.836, 5.611], [5.511, 8.434, 11.988], [1.391, 7.665, 13.488], [8.097, 6.359, 9.972], [1.288, 7.26, 15.068], [0.311, 2.132, 12.043], [4.493, 5.706, 15.67], [1.327, 3.393, 12.336], [9.12, 1.186, 9.813], [2.49, 2.733, 13.273], [4.376, 4.826, 8.386], [9.375, 4.88, 13.55], [0.425, 4.505, 13.172], [6.013, 9.554, 13.047], [0.622, 4.579, 9.746], [0.984, 4.418, 8.143], [2.992, 0.474, 10.849], [4.311, 7.612, 12.635], [9.368, 2.627, 7.636], [4.336, 7.319, 15.363], [7.318, 6.586, 5.481], [1.026, 5.926, 5.885], [5.529, 4.662, 6.026], [2.362, 9.038, 15.851], [3.191, 5.636, 21.572], [5.678, 0.39, 23.331], [3.191, 9.136, 21.573], [4.682, 2.047, 19.009], [5.72, 5.636, 21.374], [0.473, 5.632, 21.395], [4.937, 5.913, 17.278], [5.677, 3.888, 23.328], [2.878, 0.382, 23.392], [4.224, 0.23, 19.768], [8.118, 7.384, 23.394], [0.432, 3.883, 23.351], [5.678, 7.393, 23.324], [8.447, 2.129, 21.58], [1.566, 0.017, 19.385], [7.424, 9.931, 19.345], [5.563, 8.145, 16.781], [3.647, 8.853, 17.445], [-0.06, 3.828, 19.627], [6.559, 0.946, 18.59], [5.72, 9.143, 21.37], [1.729, 5.633, 22.974], [8.644, 9.174, 17.895], [0.534, 5.764, 19.223], [0.066, 9.29, 18.837], [9.565, 0.381, 21.874], [3.077, 9.031, 19.343], [6.97, 9.134, 22.959], [1.896, 5.3, 18.036], [0.474, 9.134, 21.394], [5.227, 2.018, 14.692], [8.4, 3.586, 13.642], [1.729, 2.132, 22.974], [-0.036, 0.352, 14.681], [9.562, 3.881, 21.877], [6.458, 8.12, 18.733], [6.97, 5.634, 22.961], [1.729, 9.133, 22.975], [8.447, 9.132, 21.578], [4.198, 7.346, 19.799], [9.272, 0.191, 19.825], [5.722, 2.132, 21.372], [0.911, 2.027, 19.164], [5.032, 2.465, 17.151], [1.475, 7.825, 19.237], [6.97, 2.13, 22.96], [2.878, 7.383, 23.391], [4.309, 3.886, 21.855], [9.897, 1.798, 15.836], [5.316, 5.737, 19.219], [0.475, 2.128, 21.392], [3.193, 2.135, 21.576], [8.231, 7.094, 18.192], [6.405, 1.328, 16.092], [9.515, 7.479, 19.742], [4.308, 7.387, 21.853], [4.31, 0.386, 21.854], [2.285, 8.993, 13.734], [0.434, 7.385, 23.352], [8.116, 3.88, 23.392], [7.181, 5.428, 18.584], [9.563, 7.384, 21.876], [-0.101, 1.298, 17.66], [2.717, 2.295, 18.443], [4.621, 3.95, 19.72], [0.434, 0.385, 23.351], [8.12, 0.38, 23.393], [6.901, 1.491, 12.336], [8.448, 5.633, 21.582], [2.876, 3.885, 23.389], [5.938, 9.93, 16.346], [0.824, 3.085, 15.75], [9.388, 5.511, 15.04], [0.694, 9.09, 16.922], [0.519, 10.052, 11.635], [7.702, 0.374, 14.661], [4.137, 4.929, 12.643], [2.671, 0.406, 15.44], [5.8, 4.964, 14.995], [3.174, 2.518, 15.76], [7.642, 4.785, 16.202], [1.754, 0.567, 13.161], [5.679, 3.529, 13.099], [0.991, 5.281, 16.038], [8.029, 2.576, 16.336], [9.298, 8.953, 15.257], [3.184, 4.809, 15.518], [8.63, 2.676, 11.416], [0.914, 0.872, 9.95], [9.761, 5.897, 17.611]]}, "run_times": ["melt and quench of 2 cells with the learned potential PET-MAD, 64 runs (163 atoms): 2,271 to 5,568 s each on 4 vCPUs (AMD EPYC, Intel Xeon).", "r²SCAN relaxation in VASP, 127 runs (163 atoms): 936 to 10,244 s each on 16 vCPUs (AMD EPYC, Intel Xeon).", "HSE06 single point in VASP, 4 runs (163 atoms): 1,462 to 2,427 s each on 16 vCPUs (AMD EPYC, Intel Xeon)."]}